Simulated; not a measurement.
{"formula": "Rb4P2S6", "space_group": "P2_1/c", "property": "band gap", "method": {"name": "HSE06, without phonons or spin–orbit coupling, but for the values that name the coupling", "program": "our DFT code", "known_error": "In our tests on crystals other than halides to which it gave 4 to 6 eV, HSE06 missed 14 measured band gaps by 0.4 eV on average, nearly always too narrow, and 28 edges of absorption by as much, either way."}, "notes": ["HSE06's band edges were sought on its k-mesh, at points where the ground state's bands lie at or near their edges, and where its own levels pointed to a narrower gap. So a place that symmetry doesn't fix is usually taken from those bands, and is only rough.", "Coordinates of k are in the reciprocal axes of the conventional cell."], "values": {"band_gap_eV": 4.05, "gap_type": "indirect", "valence_top_at": "near k = (0.17, 0, −0.5)", "conduction_bottom_at": "near k = (0.27, 0, −0.23)", "least_direct_gap_eV": 4.1, "least_direct_gap_at": "near k = (0.03, 0, −0.3)", "band_gap_with_spin_orbit_eV": 4.05}, "structure": {"cell": {"a": 13.408, "b": 12.209, "c": 8.697, "beta": 92.32}, "sites": [["Rb", "4e", 0.0692, 0.1844, 0.3783], ["Rb", "4e", 0.2116, 0.6301, 0.7663], ["Rb", "4e", 0.3271, 0.569, 0.3428], ["Rb", "4e", 0.3957, 0.229, 0.2117], ["P", "4e", 0.069, 0.5016, 0.4281], ["P", "4e", 0.4302, 0.5363, 0.9406], ["S", "4e", 0.0317, 0.0603, 0.7193], ["S", "4e", 0.1036, 0.6637, 0.4207], ["S", "4e", 0.1749, 0.0897, 0.0438], ["S", "4e", 0.3152, 0.0626, 0.4959], ["S", "4e", 0.4153, 0.6902, 0.0264], ["S", "4e", 0.4537, 0.5394, 0.7114]], "relaxed_in": "r²SCAN+rVV10", "starting_structure": "a calculated one from the Materials Project"}, "ground_state": {"method": "r²SCAN+rVV10", "program": "our DFT code", "energy_above_hull_meV_per_atom": 0, "band_gap_eV": 3.32, "magnetic_order": "none"}, "notes_on_the_results": {"notes": ["At their nearest, the two edges' k-points lie 0.20 Å⁻¹ apart.", "Spin–orbit coupling doesn't change the gap in r²SCAN on this structure, and so is taken not to change HSE06's.", "The remaining notes are on the crystal's structure and ground state.", "An estimate puts this formula's other structure higher. It rests on a stored DFT result in VASP's r²SCAN, shifted by a fit to the scale of our DFT code's r²SCAN+rVV10. Only the shift depends on a structure that a learned potential relaxed."]}, "run_times": {"this_property": ["Our DFT code, HSE06 single point with band energies (48 atoms, 4 k-points, bands at 9 k-points): 61 s on 32 vCPUs (AMD EPYC).", "Our DFT code, r²SCAN single point, 2 runs (48 atoms): 13 s (12 k-points) and 22 s (36 k-points) on 16 vCPUs (AMD EPYC).", "Our DFT code, r²SCAN single point with band energies, 3 runs (48 atoms, 12 k-points): from 36 s (bands at 29 k-points) to 42 s (bands at 44 k-points) on 16 vCPUs (AMD EPYC), summing to 2.0 min.", "Our DFT code, r²SCAN+SOC single point with band energies (48 atoms, 12 k-points, with a search for the band edges over many further k-points): 64 s on 16 vCPUs (AMD EPYC).", "Together these used 91 vCPU-minutes.", "Of these, the runs added for a study of the band edges with spin–orbit coupling (methods run: r²SCAN, r²SCAN+SOC) used 58 vCPU-minutes.", "A calculation may also rest on runs that weren't added for it."]}}